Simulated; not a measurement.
{"series": "H going under Ti₅Si₃(0001)", "what_changes": "the coverage", "about": "These values are gathered from the members' own records, and the series may have further members that aren't given here. A pair of members is compared in the methods that have both. The methods disagree on it if two put it in opposite orders, each by more than any stated margin, and it's otherwise too close to tell if one is within that margin. Signs are counted likewise. A percentage is null where the mean size is within the margin. Agreement between methods doesn't show that they're right.", "quantities": [{"quantity": "the shallow state's energy over that on the face, in eV", "methods_and_checks": ["Plane-wave PAW DFT in VASP 6.6.1, with its usual datasets at 450 eV. rev-vdW-DF2 made the structures, from the proposals of the learned potential PET-MAD. RPBE, BEEF-vdW and r²SCAN+rVV10 are single points on those, with all lengths scaled to each one's own lattice. The face is an ideal one, in a small cell with no other defect, and energies are electronic unless they say otherwise. The shallow zone is the first 2 to 3 Å under the face, and the deep one the next as many. The values are for one atom going under, while any others stay on the face. Our check against measurements, mostly quoted ones, had only lone atoms in pure metals, with no halogen and only two on a lattice site. It added the interstitials' zero-point energies. For the deepest H's energy against the enthalpy of solution in the bulk, in 14 cases (H), rev-vdW-DF2 was off by a mean 0.11 eV (24% of their mean size), and by 21% in the changes between them, which met our mark. The first figure is 42% in RPBE, 52% in BEEF-vdW and 23% in r²SCAN+rVV10. For the face's state against the deepest, beside the enthalpy of segregation, in 15 cases (C, S, Si and H), rev-vdW-DF2 was off by a mean 0.29 eV (23% of their mean size), and by 56% in the changes between them, which missed our mark. The first figure is 25% in RPBE, 25% in BEEF-vdW and 30% in r²SCAN+rVV10. Those on a lattice site were off by 0.70 eV (50%) and 0.75 eV (79%), against measurements that we had marked beforehand as weak. For the barriers against measured ones, most of which are of diffusion in the bulk and were set beside the inner hop's, in 15 cases (C, H, N and O), rev-vdW-DF2 was off by a mean 0.24 eV (18% of their mean size), and by 34% in the changes between them, which missed our mark. The first figure is 17% in RPBE, 19% in BEEF-vdW and 19% in r²SCAN+rVV10."], "members": [{"member": "2.1 on each nm²", "rev-vdW-DF2": 0.77, "RPBE": 0.84, "BEEF-vdW": 0.83, "r²SCAN+rVV10": 0.87}, {"member": "10.4 on each nm²", "rev-vdW-DF2": -0.45, "RPBE": -0.36, "BEEF-vdW": -0.39, "r²SCAN+rVV10": -0.46}], "agreement": {"margin": 0.05, "all methods": {"on_each_member's_sign": {"agree": 2, "disagree": 0}, "on_each_pair's_order": {"agree": 1, "disagree": 0}}, "RPBE against rev-vdW-DF2": {"on_each_member's_sign": {"agree": 2, "disagree": 0}, "on_each_pair's_order": {"agree": 1, "disagree": 0}, "mean_difference": 0.08, "mean_absolute_difference_as_percent_of_the_mean_size": 13.1, "mean_absolute_difference_in_changes_between_members_as_percent_of_their_mean_size": 1.6}, "BEEF-vdW against rev-vdW-DF2": {"on_each_member's_sign": {"agree": 2, "disagree": 0}, "on_each_pair's_order": {"agree": 1, "disagree": 0}, "mean_difference": 0.06, "mean_absolute_difference_as_percent_of_the_mean_size": 9.8, "mean_absolute_difference_in_changes_between_members_as_percent_of_their_mean_size": 0.0}, "r²SCAN+rVV10 against rev-vdW-DF2": {"on_each_member's_sign": {"agree": 2, "disagree": 0}, "on_each_pair's_order": {"agree": 1, "disagree": 0}, "mean_difference": 0.045, "mean_absolute_difference_as_percent_of_the_mean_size": 9.0, "mean_absolute_difference_in_changes_between_members_as_percent_of_their_mean_size": 9.0}}}, {"quantity": "the deep state's energy over that on the face, in eV", "methods_and_checks": ["Plane-wave PAW DFT in VASP 6.6.1, with its usual datasets at 450 eV. rev-vdW-DF2 made the structures, from the proposals of the learned potential PET-MAD. RPBE, BEEF-vdW and r²SCAN+rVV10 are single points on those, with all lengths scaled to each one's own lattice. The face is an ideal one, in a small cell with no other defect, and energies are electronic unless they say otherwise. The shallow zone is the first 2 to 3 Å under the face, and the deep one the next as many. The values are for one atom going under, while any others stay on the face. Our check against measurements, mostly quoted ones, had only lone atoms in pure metals, with no halogen and only two on a lattice site. It added the interstitials' zero-point energies. For the deepest H's energy against the enthalpy of solution in the bulk, in 14 cases (H), rev-vdW-DF2 was off by a mean 0.11 eV (24% of their mean size), and by 21% in the changes between them, which met our mark. The first figure is 42% in RPBE, 52% in BEEF-vdW and 23% in r²SCAN+rVV10. For the face's state against the deepest, beside the enthalpy of segregation, in 15 cases (C, S, Si and H), rev-vdW-DF2 was off by a mean 0.29 eV (23% of their mean size), and by 56% in the changes between them, which missed our mark. The first figure is 25% in RPBE, 25% in BEEF-vdW and 30% in r²SCAN+rVV10. Those on a lattice site were off by 0.70 eV (50%) and 0.75 eV (79%), against measurements that we had marked beforehand as weak. For the barriers against measured ones, most of which are of diffusion in the bulk and were set beside the inner hop's, in 15 cases (C, H, N and O), rev-vdW-DF2 was off by a mean 0.24 eV (18% of their mean size), and by 34% in the changes between them, which missed our mark. The first figure is 17% in RPBE, 19% in BEEF-vdW and 19% in r²SCAN+rVV10."], "members": [{"member": "2.1 on each nm²", "rev-vdW-DF2": 0.74, "RPBE": 0.82, "BEEF-vdW": 0.79, "r²SCAN+rVV10": 0.82}, {"member": "10.4 on each nm²", "rev-vdW-DF2": -0.46, "RPBE": -0.35, "BEEF-vdW": -0.4, "r²SCAN+rVV10": -0.47}], "agreement": {"margin": 0.05, "all methods": {"on_each_member's_sign": {"agree": 2, "disagree": 0}, "on_each_pair's_order": {"agree": 1, "disagree": 0}}, "RPBE against rev-vdW-DF2": {"on_each_member's_sign": {"agree": 2, "disagree": 0}, "on_each_pair's_order": {"agree": 1, "disagree": 0}, "mean_difference": 0.095, "mean_absolute_difference_as_percent_of_the_mean_size": 15.8, "mean_absolute_difference_in_changes_between_members_as_percent_of_their_mean_size": 2.5}, "BEEF-vdW against rev-vdW-DF2": {"on_each_member's_sign": {"agree": 2, "disagree": 0}, "on_each_pair's_order": {"agree": 1, "disagree": 0}, "mean_difference": 0.055, "mean_absolute_difference_as_percent_of_the_mean_size": 9.2, "mean_absolute_difference_in_changes_between_members_as_percent_of_their_mean_size": 0.8}, "r²SCAN+rVV10 against rev-vdW-DF2": {"on_each_member's_sign": {"agree": 2, "disagree": 0}, "on_each_pair's_order": {"agree": 1, "disagree": 0}, "mean_difference": 0.035, "mean_absolute_difference_as_percent_of_the_mean_size": 7.5, "mean_absolute_difference_in_changes_between_members_as_percent_of_their_mean_size": 7.5}}}, {"quantity": "the barrier from the shallow state to the deep state, in eV", "methods_and_checks": ["Plane-wave PAW DFT in VASP 6.6.1, with its usual datasets at 450 eV. rev-vdW-DF2 made the structures, from the proposals of the learned potential PET-MAD. RPBE, BEEF-vdW and r²SCAN+rVV10 are single points on those, with all lengths scaled to each one's own lattice. The face is an ideal one, in a small cell with no other defect, and energies are electronic unless they say otherwise. The shallow zone is the first 2 to 3 Å under the face, and the deep one the next as many. The values are for one atom going under, while any others stay on the face. Our check against measurements, mostly quoted ones, had only lone atoms in pure metals, with no halogen and only two on a lattice site. It added the interstitials' zero-point energies. For the deepest H's energy against the enthalpy of solution in the bulk, in 14 cases (H), rev-vdW-DF2 was off by a mean 0.11 eV (24% of their mean size), and by 21% in the changes between them, which met our mark. The first figure is 42% in RPBE, 52% in BEEF-vdW and 23% in r²SCAN+rVV10. For the face's state against the deepest, beside the enthalpy of segregation, in 15 cases (C, S, Si and H), rev-vdW-DF2 was off by a mean 0.29 eV (23% of their mean size), and by 56% in the changes between them, which missed our mark. The first figure is 25% in RPBE, 25% in BEEF-vdW and 30% in r²SCAN+rVV10. Those on a lattice site were off by 0.70 eV (50%) and 0.75 eV (79%), against measurements that we had marked beforehand as weak. For the barriers against measured ones, most of which are of diffusion in the bulk and were set beside the inner hop's, in 15 cases (C, H, N and O), rev-vdW-DF2 was off by a mean 0.24 eV (18% of their mean size), and by 34% in the changes between them, which missed our mark. The first figure is 17% in RPBE, 19% in BEEF-vdW and 19% in r²SCAN+rVV10."], "members": [{"member": "2.1 on each nm²", "rev-vdW-DF2": 0.37, "RPBE": 0.33, "BEEF-vdW": 0.36, "r²SCAN+rVV10": 0.41}, {"member": "10.4 on each nm²", "rev-vdW-DF2": 0.33, "RPBE": 0.31, "BEEF-vdW": 0.34, "r²SCAN+rVV10": 0.39}], "agreement": {"margin": 0.05, "all methods": {"on_each_member's_sign": {"agree": 2, "disagree": 0}, "on_each_pair's_order": {"agree": 0, "disagree": 0, "too_close_to_tell": 1}}, "RPBE against rev-vdW-DF2": {"on_each_member's_sign": {"agree": 2, "disagree": 0}, "on_each_pair's_order": {"agree": 0, "disagree": 0, "too_close_to_tell": 1}, "mean_difference": -0.03, "mean_absolute_difference_as_percent_of_the_mean_size": 8.6, "mean_absolute_difference_in_changes_between_members_as_percent_of_their_mean_size": null}, "BEEF-vdW against rev-vdW-DF2": {"on_each_member's_sign": {"agree": 2, "disagree": 0}, "on_each_pair's_order": {"agree": 0, "disagree": 0, "too_close_to_tell": 1}, "mean_difference": 0.0, "mean_absolute_difference_as_percent_of_the_mean_size": 2.9, "mean_absolute_difference_in_changes_between_members_as_percent_of_their_mean_size": null}, "r²SCAN+rVV10 against rev-vdW-DF2": {"on_each_member's_sign": {"agree": 2, "disagree": 0}, "on_each_pair's_order": {"agree": 0, "disagree": 0, "too_close_to_tell": 1}, "mean_difference": 0.05, "mean_absolute_difference_as_percent_of_the_mean_size": 14.3, "mean_absolute_difference_in_changes_between_members_as_percent_of_their_mean_size": null}}}]}